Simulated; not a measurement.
{"material": "amorphous La₀.₈Ta₀.₂O₁.₇ on GaN", "family": "amorphous insulators on GaN and silicon carbide", "design": {"channel": "GaN", "host": "La", "guest": "Ta", "share": 0.2, "nitrogen": 0}, "what": "one cell of amorphous La₀.₈Ta₀.₂O₁.₇", "formula": "La27Ta7O58", "method": "Quenched from the melt with the learned potential PET-MAD, which also gave the vibrations, and relaxed with its cell in r²SCAN (our DFT code). The gap with vibrations is from one snapshot, so its difference from the gap at rest is noisy. A gap is at Γ. It passes over one filled level for every 20 anions, and up to as many empty ones that are spread over fewer than ten atoms. The optical permittivity is from r²SCAN in VASP.", "check_against_measurements": {"summary": "Barriers for holes were compared with 18 photoemission values from three groups, mostly of simple oxides on GaN. A change of insulator within one group's values was 0.63 eV off, against 1.03 eV for predicting no change, but among the metal oxides alone it was hardly better than predicting no change. Barriers for electrons failed the same check (1.6 eV off, no better than no change), and oxynitrides, the interface's own dipole and the other properties are unchecked.", "properties": {"barrier for holes": {"bar": "missed, with an error in a change of 0.63 eV, where 0.5 was allowed and predicting no change gives 1.03", "least_change_taken_as_resolved": "0.65 eV"}}, "failed": {"barrier for electrons": "an error in a change of 1.63 eV, against a bar of 0.50 and 1.60 for predicting no change"}}, "known_limit": "Against 12 measured cases on GaN and SiC, ten of this method's conduction edges were within about 0.8 eV, as often high as low. MgO's was about 3 eV too low, and that of an oxide of Al and Ti 1.5 eV too high. So a change in the barrier for electrons between insulators was no better than predicting none.", "caveats": ["By our own rule, a cell is partly crystallised if its cations' strongest Bragg peak is over half a perfect crystal's. Glassy ones have 0.15 to 0.4 of it, and some lie between.", "The hybrid's gaps of these glasses can miss those of real films by about 2 eV either way. Silica's is 9.9 eV against a measured 8.9 (Afanas'ev and Stesmans, 2000), and MgO's barriers on GaN are 2.3 eV for holes and 0.1 for electrons, against a measured 1.2 and 2.8 (Supardan and colleagues, 2019)."], "quench_ps": 14.1, "partly_crystallised": true, "density_g_cm3": 6.868, "optical_permittivity_zz": 4.486, "gap_ev": {"r2scan": 4.114, "hse06": 5.17, "dielectric_dependent_pbe0": 5.683, "dielectric_dependent_pbe0_with_vibrations": 5.408}, "cations": {"La": {"anions_around": 7.074, "median_bond_angstrom": 2.481}, "Ta": {"anions_around": 6.0, "median_bond_angstrom": 2.01}}, "largest_force_left_ev_angstrom": 0.062, "structure_from_learned_potential": {"lattice_angstrom": [[11.296, 0.0, 0.0], [0.0, 11.296, 0.0], [0.0, 0.0, 11.296]], "sites_fractional": [["La", 0.5986, 0.9365, 0.7673], ["O", 0.8651, 0.6124, 0.8574], ["O", 0.6493, 0.8073, 0.1803], ["La", 0.9753, 0.5266, 0.3521], ["Ta", 0.4017, 0.7182, 0.6079], ["O", 0.743, 0.9468, 0.6149], ["La", 0.7347, 0.9968, 0.2037], ["O", 0.4909, 0.8779, 0.5947], ["O", 0.1897, 0.9883, 0.4293], ["O", 0.342, 0.7413, 0.4308], ["O", 0.893, 0.68, 0.0874], ["La", 0.649, 0.5701, 0.8183], ["O", 0.2195, 0.0473, 0.0014], ["O", 0.0981, 0.6981, 0.7997], ["Ta", 0.5324, 0.4202, 0.0604], ["La", 0.2475, 0.4021, 0.5301], ["O", 0.9153, 0.2986, 0.8633], ["La", 0.4654, 0.2315, 0.3525], ["La", 0.145, 0.796, 0.4692], ["O", 0.5452, 0.6649, 0.5237], ["O", 0.8961, 0.4433, 0.1797], ["La", 0.489, 0.2814, 0.7016], ["O", 0.2943, 0.3619, 0.7286], ["O", 0.9806, 0.9458, 0.5464], ["O", 0.1416, 0.4073, 0.3476], ["O", 0.6119, 0.4244, 0.2286], ["O", 0.4782, 0.4425, 0.8979], ["La", 0.8824, 0.3498, 0.6546], ["La", 0.6498, 0.4918, 0.4957], ["Ta", 0.7252, 0.0768, 0.4911], ["La", 0.2733, 0.0024, 0.2346], ["O", 0.8573, 0.1198, 0.3842], ["O", 0.9005, 0.8147, 0.7224], ["O", 0.0632, 0.8462, 0.0139], ["La", 0.0191, 0.0614, 0.0516], ["O", 0.3559, 0.1871, 0.1766], ["O", 0.0992, 0.1456, 0.2221], ["La", 0.3081, 0.6526, 0.1627], ["La", 0.3454, 0.0282, 0.5682], ["La", 0.2214, 0.8633, 0.8702], ["O", 0.7544, 0.6241, 0.3727], ["O", 0.1731, 0.8162, 0.2382], ["O", 0.4703, 0.3828, 0.5089], ["La", 0.9657, 0.4767, 0.9869], ["O", 0.4329, 0.0118, 0.3672], ["O", 0.7043, 0.9293, 0.4026], ["O", 0.1535, 0.3796, 0.9678], ["O", 0.9668, 0.7469, 0.3306], ["O", 0.5959, 0.9858, 0.046], ["La", 0.4227, 0.1054, 0.9757], ["La", 0.7409, 0.2067, 0.919], ["O", 0.845, 0.1393, 0.6196], ["O", 0.8076, 0.0056, 0.8445], ["O", 0.3314, 0.1174, 0.7667], ["O", 0.6551, 0.7791, 0.9138], ["O", 0.2953, 0.2088, 0.4691], ["O", 0.6701, 0.3876, 0.7053], ["La", 0.7188, 0.6087, 0.1734], ["Ta", 0.5347, 0.8192, 0.0426], ["La", 0.8633, 0.8118, 0.9313], ["La", 0.7866, 0.2903, 0.2565], ["O", 0.2783, 0.6902, 0.9756], ["O", 0.5739, 0.1317, 0.8255], ["O", 0.4339, 0.8924, 0.9185], ["O", 0.0076, 0.6527, 0.5485], ["O", 0.5239, 0.6421, 0.0695], ["O", 0.0961, 0.6065, 0.1638], ["O", 0.5642, 0.26, 0.0481], ["O", 0.0777, 0.2666, 0.6062], ["O", 0.9162, 0.9155, 0.1594], ["O", 0.2711, 0.836, 0.6491], ["La", 0.1523, 0.2315, 0.7993], ["La", 0.8211, 0.7709, 0.5035], ["La", 0.2048, 0.3255, 0.1654], ["Ta", 0.0243, 0.7664, 0.1702], ["O", 0.83, 0.157, 0.097], ["O", 0.3796, 0.447, 0.1343], ["O", 0.6933, 0.468, 0.0008], ["O", 0.4613, 0.6704, 0.7584], ["O", 0.0437, 0.0302, 0.7878], ["O", 0.0323, 0.4799, 0.7342], ["La", 0.519, 0.8279, 0.3684], ["La", 0.285, 0.5425, 0.8334], ["O", 0.5832, 0.1357, 0.5605], ["La", 0.0564, 0.1412, 0.4391], ["O", 0.8394, 0.3845, 0.4426], ["Ta", 0.971, 0.6322, 0.7159], ["Ta", 0.9106, 0.9902, 0.6942], ["O", 0.6493, 0.1515, 0.3393], ["O", 0.413, 0.8413, 0.1644], ["O", 0.286, 0.5932, 0.6191], ["O", 0.799, 0.5927, 0.6365]]}, "structure_after_r2scan": {"lattice_angstrom": [[11.62, 0.443, 0.053], [0.443, 11.177, 0.031], [0.053, 0.031, 11.085]], "sites_fractional": [["La", 0.5892, 0.953, 0.7525], ["O", 0.8699, 0.6066, 0.8488], ["O", 0.6447, 0.8062, 0.1776], ["La", 0.9725, 0.5261, 0.349], ["Ta", 0.3955, 0.7146, 0.6033], ["O", 0.7515, 0.9399, 0.6184], ["La", 0.7241, 0.9992, 0.1973], ["O", 0.4805, 0.8772, 0.597], ["O", 0.1833, 0.0114, 0.425], ["O", 0.3401, 0.7506, 0.4221], ["O", 0.9083, 0.67, 0.0885], ["La", 0.6362, 0.5696, 0.8298], ["O", 0.209, 0.0553, 0.9899], ["O", 0.1089, 0.6746, 0.8019], ["Ta", 0.5305, 0.43, 0.0769], ["La", 0.207, 0.405, 0.5561], ["O", 0.9219, 0.2831, 0.8703], ["La", 0.4623, 0.2439, 0.344], ["La", 0.1409, 0.81, 0.464], ["O", 0.5411, 0.6646, 0.5166], ["O", 0.9051, 0.4313, 0.1794], ["La", 0.4867, 0.2885, 0.6792], ["O", 0.2924, 0.3562, 0.7442], ["O", 0.9793, 0.9432, 0.541], ["O", 0.1233, 0.3763, 0.367], ["O", 0.618, 0.4466, 0.2351], ["O", 0.4804, 0.444, 0.9102], ["La", 0.8841, 0.3484, 0.6598], ["La", 0.6666, 0.4981, 0.4916], ["Ta", 0.7233, 0.0722, 0.4907], ["La", 0.2653, 0.0098, 0.2279], ["O", 0.8472, 0.1072, 0.3723], ["O", 0.9183, 0.8097, 0.7231], ["O", 0.0576, 0.8441, 0.0058], ["La", 0.003, 0.0651, 0.0406], ["O", 0.341, 0.1917, 0.1699], ["O", 0.0849, 0.1546, 0.2099], ["La", 0.3126, 0.6608, 0.1783], ["La", 0.3339, 0.0368, 0.5645], ["La", 0.2209, 0.8657, 0.8701], ["O", 0.7683, 0.625, 0.3624], ["O", 0.1641, 0.8288, 0.2311], ["O", 0.5303, 0.3699, 0.493], ["La", 0.961, 0.4621, 0.9784], ["O", 0.4249, 0.0248, 0.3636], ["O", 0.7007, 0.9264, 0.4018], ["O", 0.1506, 0.3756, 0.9701], ["O", 0.9694, 0.7575, 0.3304], ["O", 0.5782, 0.9879, 0.0474], ["La", 0.4183, 0.1153, 0.9732], ["La", 0.7262, 0.2299, 0.915], ["O", 0.8398, 0.1377, 0.6147], ["O", 0.8149, 0.0084, 0.847], ["O", 0.3367, 0.1035, 0.7664], ["O", 0.6531, 0.7789, 0.9096], ["O", 0.3384, 0.2428, 0.5108], ["O", 0.6795, 0.3887, 0.7186], ["La", 0.7264, 0.61, 0.1631], ["Ta", 0.5297, 0.8221, 0.0387], ["La", 0.8565, 0.8079, 0.9306], ["La", 0.7812, 0.2928, 0.2545], ["O", 0.2827, 0.6936, 0.9855], ["O", 0.5684, 0.1487, 0.8299], ["O", 0.4299, 0.8956, 0.9161], ["O", 0.0331, 0.6452, 0.5449], ["O", 0.5303, 0.6368, 0.0645], ["O", 0.1114, 0.6036, 0.1857], ["O", 0.5639, 0.2647, 0.0767], ["O", 0.0809, 0.2455, 0.6117], ["O", 0.9015, 0.9104, 0.1443], ["O", 0.2646, 0.8334, 0.6472], ["La", 0.1565, 0.2201, 0.8101], ["La", 0.8337, 0.7718, 0.4999], ["La", 0.1917, 0.3349, 0.1706], ["Ta", 0.0259, 0.766, 0.1661], ["O", 0.8156, 0.1587, 0.0934], ["O", 0.3825, 0.447, 0.1579], ["O", 0.6986, 0.4502, 0.9998], ["O", 0.4536, 0.6642, 0.7581], ["O", 0.0455, 0.024, 0.7844], ["O", 0.0404, 0.4627, 0.7252], ["La", 0.5184, 0.8348, 0.3703], ["La", 0.2888, 0.5414, 0.8421], ["O", 0.583, 0.1145, 0.5754], ["La", 0.0289, 0.1552, 0.428], ["O", 0.8598, 0.3678, 0.4404], ["Ta", 0.9842, 0.6263, 0.7126], ["Ta", 0.9138, 0.9892, 0.6972], ["O", 0.6442, 0.157, 0.3451], ["O", 0.4118, 0.842, 0.1668], ["O", 0.2995, 0.5827, 0.6107], ["O", 0.8266, 0.5877, 0.6189]]}, "run_times": ["r²SCAN and HSE06 on the channel's crystal in our DFT code (4 atoms): 11 s on 16 vCPUs (Intel Xeon).", "melt, quench and vibrations of the glass with PET-MAD, 6 runs (92 atoms): 777 to 932 s each on 4 vCPUs (Intel Xeon).", "r²SCAN relaxation of the glass in our DFT code, 6 runs (92 atoms): 192 to 1,017 s each on 16 vCPUs (AMD EPYC, Intel Xeon).", "levels of the glass in our DFT code, once with HSE06 and twice with dielectric-dependent PBE0, 6 runs (92 atoms): 218 to 322 s each on 16 vCPUs (AMD EPYC).", "melt and quench of the insulator on the channel with PET-MAD, 10 runs (274 atoms): 788 to 3,879 s each on 16 vCPUs (AMD EPYC, Intel Xeon).", "r²SCAN relaxation of the stack in our DFT code, 10 runs (364 atoms): 490 to 1,588 s each on 16 vCPUs (AMD EPYC, Intel Xeon)."]}